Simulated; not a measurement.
{"material": "WRh₃ on 4H-SiC(0001)", "family": "contacts to silicon carbide", "design": {"semiconductor": "4H-SiC", "face": "(0001)", "contact": "WRh3"}, "name": "WRh₃ on 4H-SiC(0001)", "semiconductor": "4H-SiC", "semiconductor_face": "(0001)", "contact": "WRh3", "contact_structure": "relaxed from COD 1523678", "contact_space_group": "P6_3/mmc", "spin": "none, so any magnetic order is left out", "terminating_element": null, "segregated_element": null, "method": "Periodic cells of alternating semiconductor and contact, each with two interfaces and its own orientation of the contact, which takes the strain. The learned potential PET-MAD chose each cell's endings and arrangement. Our DFT code then relaxed all but the semiconductor's middle in r²SCAN (PAW, 480 eV). A barrier joins r²SCAN's Fermi level to the bulk's HSE06 band edges through the electrostatic potential in that middle, with spin–orbit coupling in the valence edge. It is the named face's, and the interface energy is the mean of that face's and the opposite one's. The interface energy is against the bulk semiconductor and the strained contact, whose strain energy is the learned potential's, at the chemical potentials given, which are in the middle of any range that is left free, and against the pure element for any added atoms. That with no reservoir has each cell at the potentials that favour it least, of those that the two crystals allow. A relaxation has settled once its forces are under 0.12 eV/Å and the next step promises under 0.03 eV, or once they are under 0.35 eV/Å and two steps have gained under 0.03 eV.", "check_against_measurements": {"summary": "This method failed its comparison with measurements on such contacts. Against 8 published barriers of cleanly laid or reacted contacts on bare 6H-SiC, it was 0.39 eV off (root mean square), and 0.18 eV too high on average. Seven more, on oxygen-covered 3C-SiC, were 0.71 eV too low. Over all 15, the difference between two contacts was 0.51 eV off, which is worse than the 0.41 eV of predicting none, and had the right sign in only 12 of 23 pairs that differ by 0.2 eV or more. Most compounds, and interface energies, are unchecked. The calculated gaps are 0.11 to 0.14 eV under the measured ones in Hara's thesis (Kyoto University). So these values are this method's, and aren't known to be a real contact's.", "properties": {}}, "notes": ["with one cell, the barrier is that of the arrangement found, and another search could give a different one", "on this polar face the barrier is rough, as the potential's slope in the semiconductor's middle is followed in a straight line to the face", "every interface is clean and at 0 K; the search lets the outer 3 to 4 Å of each crystal mix, which for a reactive metal can take up most or all of the contact, as that may be only 11 Å thick", "the search is short and can miss the lowest arrangement, and the barriers have no image lowering or band bending", "the k-mesh is shifted to leave out the zone's centre, so states at a band's very edge aren't sampled; a negative barrier means that the Fermi level lies in the band, and its size is rough", "VASP supplied the band edges' small steps from the k-mesh to the true extrema, and the spin–orbit shift", "the search could add or remove outer atoms, so the element that meets the contact needn't be the one that usually ends this face"], "electron_barrier_eV": 1.81, "hole_barrier_eV": 1.33, "hse06_band_gap_eV": 3.14, "interface_energy_J_per_m2": 0.46, "interface_energy_with_no_reservoir_J_per_m2": 1.28, "values_are": "means over the cells", "cells_without_a_result": 0, "barrier_standard_error_eV": 0.27, "barrier_standard_error_is": "from the 0.27 eV by which such a contact's cells usually scatter", "chemical_potentials_against_the_elements_eV": {"Si": -0.36, "C": -0.36, "W": -0.56, "Rh": -0.19}, "cells": [{"contact_face": "(0001)", "contact_strains_percent": [-2.5, -2.5], "area_angstrom2": 24.6, "formula": "C24Rh18Si28W4", "electron_barrier_eV": 1.81, "hole_barrier_eV": 1.33, "interface_energy_J_per_m2": 0.46, "rough_electron_barrier_at_the_opposite_face_eV": 1.36, "k_mesh": [6, 6, 1], "largest_force_eV_per_angstrom": 0.083, "relaxation_settled": true, "thickest_mixed_layer_angstrom": 0.2, "contact_atoms": 22, "contact_atoms_over_3.6_angstrom_from_the_semiconductors": 13, "structure_from_the_learned_potential": {"lattice_angstrom": [[0.0, 5.327, 0.0], [-4.614, -2.664, 0.0], [0.05, -1.772, 35.26]], "species": ["W", "Rh", "Rh", "Rh", "Rh", "Rh", "Rh", "Si", "Si", "Si", "C", "C", "C", "Si", "Si", "Si", "C", "C", "C", "Si", "Si", "Si", "C", "C", "C", "Si", "Si", "Si", "C", "C", "C", "Si", "Si", "Si", "C", "C", "C", "Si", "Si", "Si", "C", "C", "C", "Si", "Si", "Si", "C", "C", "C", "Si", "Si", "Si", "C", "C", "C", "Si", "Si", "Si", "Rh", "Rh", "Rh", "Si", "Rh", "Rh", "Rh", "W", "Rh", "Rh", "Rh", "W", "Rh", "Rh", "Rh", "W"], "cartesian_positions_angstrom": [[-3.113, -0.002, -13.64], [-0.685, 1.415, -13.591], [-3.105, 2.514, -13.585], [-0.944, 4.058, -13.578], [-4.551, 0.818, -11.206], [-3.048, -1.702, -11.2], [-1.618, 0.867, -11.196], [-1.486, 4.427, -9.756], [-0.026, 1.732, -9.754], [-3.095, 1.816, -9.754], [-1.534, 4.436, -7.874], [-0.004, 1.77, -7.873], [-3.078, 1.778, -7.873], [-1.541, 0.884, -7.238], [-3.076, -1.776, -7.237], [-4.613, 0.884, -7.237], [-1.539, 0.887, -5.353], [-3.076, -1.775, -5.352], [-4.613, 0.887, -5.352], [-4.614, -0.889, -4.718], [-1.538, 4.439, -4.717], [-3.076, 1.775, -4.718], [-4.614, -0.888, -2.836], [-1.538, 4.44, -2.836], [-3.076, 1.776, -2.836], [-3.076, 0.0, -2.205], [0.0, 0.0, -2.205], [-1.538, 2.664, -2.205], [-3.076, 0.0, -0.312], [0.0, 0.0, -0.312], [-1.538, 2.664, -0.312], [-4.614, -0.888, 0.312], [-1.538, 4.44, 0.312], [-3.076, 1.776, 0.312], [-4.614, -0.888, 2.199], [-1.538, 4.44, 2.199], [-3.076, 1.776, 2.199], [-1.538, 0.888, 2.83], [-3.076, -1.776, 2.83], [-4.614, 0.888, 2.83], [-1.537, 0.888, 4.722], [-3.075, -1.774, 4.722], [-4.613, 0.89, 4.724], [-4.613, -0.888, 5.351], [-1.538, 4.441, 5.353], [-3.074, 1.777, 5.352], [-1.539, 4.444, 7.238], [-3.072, 1.779, 7.236], [-4.613, -0.888, 7.236], [-4.612, 2.662, 7.874], [-3.08, 0.004, 7.875], [-1.534, 2.669, 7.875], [-4.611, 2.651, 9.768], [-3.091, 0.006, 9.769], [-1.527, 2.678, 9.769], [-3.055, 1.78, 10.43], [-0.008, 1.759, 10.431], [-1.549, -0.867, 10.433], [-2.559, 2.074, 12.736], [-2.038, -0.597, 12.739], [-4.597, -1.469, 12.739], [-4.601, 0.892, 12.979], [-3.911, 2.285, 15.025], [-1.544, 3.451, 15.028], [-3.738, -0.41, 15.032], [-1.526, 0.886, 15.027], [-0.761, 4.876, 17.237], [-0.746, 2.221, 17.239], [-3.069, 0.899, 17.239], [-3.064, 3.554, 17.256], [-3.808, 2.198, 19.457], [-1.518, 3.586, 19.458], [-3.865, -0.453, 19.457], [-1.527, 0.891, 19.515]]}, "structure_relaxed_in_r2scan": {"lattice_angstrom": [[0.0, 5.327, 0.0], [-4.614, -2.664, 0.0], [0.027, -1.776, 35.151]], "species": ["W", "Rh", "Rh", "Rh", "Rh", "Rh", "Rh", "Si", "Si", "Si", "C", "C", "C", "Si", "Si", "Si", "C", "C", "C", "Si", "Si", "Si", "C", "C", "C", "Si", "Si", "Si", "C", "C", "C", "Si", "Si", "Si", "C", "C", "C", "Si", "Si", "Si", "C", "C", "C", "Si", "Si", "Si", "C", "C", "C", "Si", "Si", "Si", "C", "C", "C", "Si", "Si", "Si", "Rh", "Rh", "Rh", "Si", "Rh", "Rh", "Rh", "W", "Rh", "Rh", "Rh", "W", "Rh", "Rh", "Rh", "W"], "cartesian_positions_angstrom": [[-3.079, -0.002, -13.472], [-0.655, 1.418, -13.53], [-3.054, 2.52, -13.529], [-0.9, 4.043, -13.529], [-4.603, 0.469, -11.221], [-2.731, -1.55, -11.226], [-1.922, 1.084, -11.229], [-1.279, 4.616, -9.745], [0.011, 1.452, -9.744], [-3.371, 1.918, -9.742], [-1.533, 4.446, -7.874], [-0.003, 1.761, -7.874], [-3.094, 1.779, -7.873], [-1.547, 0.889, -7.242], [-3.076, -1.775, -7.242], [-4.619, 0.881, -7.241], [-1.543, 0.889, -5.35], [-3.076, -1.776, -5.35], [-4.617, 0.884, -5.35], [-4.615, -0.888, -4.722], [-1.54, 4.438, -4.722], [-3.079, 1.775, -4.722], [-4.614, -0.888, -2.836], [-1.538, 4.44, -2.836], [-3.076, 1.776, -2.836], [-3.076, 0.0, -2.205], [0.0, 0.0, -2.205], [-1.538, 2.664, -2.205], [-3.076, 0.0, -0.312], [0.0, 0.0, -0.312], [-1.538, 2.664, -0.312], [-4.614, -0.888, 0.312], [-1.538, 4.44, 0.312], [-3.076, 1.776, 0.312], [-4.614, -0.888, 2.199], [-1.538, 4.44, 2.199], [-3.076, 1.776, 2.199], [-1.538, 0.888, 2.83], [-3.076, -1.776, 2.83], [-4.614, 0.888, 2.83], [-1.54, 0.889, 4.723], [-3.078, -1.776, 4.724], [-4.615, 0.888, 4.725], [-4.616, -0.888, 5.35], [-1.54, 4.441, 5.35], [-3.077, 1.776, 5.351], [-1.544, 4.441, 7.239], [-3.077, 1.776, 7.24], [-4.62, -0.89, 7.24], [-4.615, 2.659, 7.87], [-3.086, -0.001, 7.871], [-1.541, 2.669, 7.874], [-4.612, 2.648, 9.768], [-3.1, 0.001, 9.77], [-1.534, 2.681, 9.778], [-3.065, 1.77, 10.412], [-0.019, 1.759, 10.424], [-1.549, -0.862, 10.427], [-2.525, 2.086, 12.716], [-2.018, -0.596, 12.748], [-4.577, -1.471, 12.738], [-4.572, 0.897, 12.964], [-3.882, 2.285, 15.003], [-1.522, 3.456, 15.029], [-3.718, -0.414, 15.019], [-1.512, 0.893, 14.956], [-0.731, 4.877, 17.205], [-0.726, 2.217, 17.216], [-3.04, 0.893, 17.207], [-3.04, 3.552, 17.243], [-3.799, 2.195, 19.42], [-1.495, 3.568, 19.417], [-3.835, -0.453, 19.422], [-1.504, 0.884, 19.476]]}}], "notes_on_the_results": {"notes": ["the search could add or remove atoms at the chemical potentials given, as if from a reservoir, and the interface energy includes what that gained; had the two crystals been their only source, with pure elements left over, the same cells would give 1.28 J/m², or less if those elements reacted in turn"]}, "run_times": ["structure search with the learned potential PET-MAD, 2 runs (74 to 147 atoms): 552 to 1,672 s each on 16 vCPUs (AMD EPYC).", "r²SCAN relaxation in our DFT code (74 atoms): 384 s on 16 vCPUs (Intel Xeon).", "r²SCAN single point in our DFT code (74 atoms): 279 s on 16 vCPUs (Intel Xeon)."]}